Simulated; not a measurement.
{"step": "Si3H8* + Cl* → SiH3SiH2SiH2* + HCl*", "covered_by": "Cl*, 6 in the cell, or 5.7 a nm²", "face": "δ-Ni₂Si(100)", "about": "Part of a network of reactions for the thermal atomic layer deposition of Ni2Si on itself. The slab was cut from the crystal at rev-vdW-DF2's lattice (a = 5.016, b = 3.715, c = 7.040 Å), and is 6.9 Å thick, with its lowest 44% of atoms held and Ni outermost. In rev-vdW-DF2 it had the lowest surface energy, by only 1 to 3%, of 57 endings of 9 low-index faces that aren't polar, each in its smallest cell, at chemical potentials midway between those of the film's equilibria with its two neighbouring solids. In rev-vdW-DF2's tests of this slab with Cl, CO and an adatom, a finer k-mesh than the energies' moved an energy of adsorption by up to 0.007 eV (0.5%), a wider cell (where the site was the same) by 0.009 eV (0.7%), and more held layers by 0.07 eV (5.0%), where the percentages are of those energies' mean size. The film is taken to be this form of the crystal, though it may grow in another, or be amorphous.", "method": "Plane-wave PAW DFT in our DFT code. rev-vdW-DF2 made the structures and vibrations, from starts that learned potentials proposed, and r²SCAN+rVV10, optB88-vdW and RPBE are single points on those structures. optB88-vdW is close kin to rev-vdW-DF2, so their agreement shows little. RPBE has no dispersion, so it binds large fragments too weakly, to the slab and to each other. A star marks what is adsorbed. Energies are electronic, with no zero-point energy unless they say so. PET-MAD ran with D3 dispersion. The slab is Ni48Si24, with its lowest 32 atoms held, in a cell of 1.05 nm² by 25 Å, with a dipole correction. Its k-mesh is 2×2 shifted for structures and 3×3 for energies, which are extrapolated from a Gaussian smearing of 0.2 eV. Each energy had a search for lower electronic states. rev-vdW-DF2's also tested for a magnet, and the other methods have spin only where it found one. In a bond or a structure the slab's atoms are marked (s) and the layer's (l), and z is from the slab's highest atom under the layer alone. Atoms count as bonded within 1.22 times the sum of their covalent radii plus 0.1 Å, and hollows of different stacking aren't told apart. Wavenumbers are with the slab held still, so by the reduced mass the stretch of a bond to one of its atoms is too low, by up to about half where that atom is much the lighter. The layer is held still too, so the stretch of a heavy atom's bond to one of its light atoms can be several times too low. The layer's copies are spectators, and whatever the equation names is added to them. Every structure has that same count, which stay whole on the slab but are arranged anew, and its energy is taken against the layer alone, as its own search arranged it, which needn't be the lowest way. What is added can squeeze the spectators into the rest of a small cell, which can cost more than on a wide face at this coverage. Only a metal atom that is added, bare or in a complex, may bond to spectators, and not if one of its ligands is their like. Any other bond to one counts as another species, and so as another step. Whether such a layer would form, or last at a process's temperature, isn't tested here. Each reactant and product is at its lowest found, in a cell of its own with the whole layer. But Si3H8* was sought by landing the free molecule, so a lower form may lie behind a barrier. A path may pass through such a form, and the values still count from the given one.", "the_layer_alone_in_rev-vdW-DF2": {"copies_by_their_bonds": {"Cl to 2 Ni": 4, "Cl to 1 Ni and 1 Si": 2}}, "search": "The learned potential PET-MAD began 18 scans and 40 guesses with the bonds half made, tried tops in 112 further arrangements of the spectators, and refined the lowest. DFT tried 3 of its lowest paths, and a lower one may exist. Moves between sites, of the spectators too, are taken to be faster than the step.", "known_errors": ["Against 15 barriers of small molecules on Ru, Rh, Ir and NiAl, derived from measurements (three are those of functionals that match molecular beams, one of them RPBE), the mean absolute error was 0.41 eV (46% of the mean size) in rev-vdW-DF2, 0.50 (55%) in r²SCAN+rVV10, 0.35 (39%) in optB88-vdW and 0.16 (18%) in RPBE. On average rev-vdW-DF2 put the 7 from the gas 0.56 eV (77%) too low, the 5 splittings on the surface 0.29 eV (31%) too low and the 3 recombinations 0.28 eV (22%) too high. In rev-vdW-DF2, 29 differences between them of over 0.2 eV (0.87 on average) were 58% off, and 86% had the right sign. So rev-vdW-DF2 missed our pass mark (0.2 eV and 25%, with differences under 50% off and 85% right in sign). RPBE met it. Trends between faces are barely tested. No measured case had a halogen, a precursor or a large ligand, or was on Mo or a silicide.", "That check is of clean faces. Among spectators only two values were checked, water's binding among O on Ru and CO's barrier to burning among O on Rh (with 0.44 of a layer, against the measured 0.5), and the mean absolute error was 0.18 eV (20% of the mean size) in rev-vdW-DF2, 0.33 (37%) in r²SCAN+rVV10, 0.18 (21%) in optB88-vdW and 0.27 (30%) in RPBE. These are too few for a pass.", "A lower arrangement may exist. A fragment that is no step's reactant has seldom had such a start.", "Of 161 random states and tops on covered faces, a search twice as long from another seed found one lower by over 0.1 eV for 29 (18%), by 1.12 eV at most, and only a higher one for 25. It found one for 1 of the 2 that had none.", "In 14 random cases with no spin in the narrower cells, VASP's r²SCAN+rVV10 gave the saddles' heights over their two ends within 0.008 eV of this program's on average (1.0% of their mean size), and 0.04 eV at worst."], "outcome": "The top is a saddle that was converged on DFT's forces, with a negative curvature along its mode. DFT relaxations from its two sides gave the structures before and after it. Those could stop at 0.05 eV/Å, so either may be a shelf and no true minimum.", "top_above_the_reactants_eV": {"covered": {"rev-vdW-DF2": 1.59, "r²SCAN+rVV10": 1.78, "optB88-vdW": 1.62, "RPBE": 2.37, "range": "0.78 eV, 42% of their mean size (0.19 eV without RPBE)"}}, "top_above_the_products_eV": {"covered": {"rev-vdW-DF2": 1.65, "r²SCAN+rVV10": 1.8, "optB88-vdW": 1.66, "RPBE": 2.12, "range": "0.47 eV, 26% of their mean size (0.15 eV without RPBE)"}}, "rates": {"about": "By transition-state theory, at kT/h over the highest in free energy of the top and the two sides, with no tunnelling, diffusion or count of equivalent paths. Where two fragments meet, a constant is per site, and is to be multiplied by both coverages. The adsorbate's atoms vibrate harmonically on a rigid slab, with imaginary modes and those under 50 cm⁻¹ raised to that, which understates the entropy of what is loosely bound. They leave out the layer's own vibrations and the entropy of its arrangements.", "°C": [200, 300, 400], "forward": {"rev-vdW-DF2_zero_point_change_to_the_top_eV": -0.09, "rev-vdW-DF2_prefactor_over_the_top_at_300_°C_per_s": "8.5e+11", "log10_rate_constant_per_s": {"rev-vdW-DF2": [-4.1, -1.2, 0.8], "r²SCAN+rVV10": [-6.0, -2.9, -0.6], "optB88-vdW": [-4.4, -1.5, 0.5], "RPBE": [-12.3, -8.1, -5.1], "range": [8.2, 6.9, 5.9], "range_without_RPBE": [1.9, 1.7, 1.4]}}, "backward": {"rev-vdW-DF2_zero_point_change_to_the_top_eV": -0.1, "rev-vdW-DF2_prefactor_over_the_top_at_300_°C_per_s": "2.9e+12", "log10_rate_constant_per_s": {"rev-vdW-DF2": [-4.1, -1.2, 0.9], "r²SCAN+rVV10": [-5.7, -2.5, -0.2], "optB88-vdW": [-4.2, -1.2, 0.8], "RPBE": [-9.0, -5.3, -2.6], "range": [4.9, 4.1, 3.5], "range_without_RPBE": [1.6, 1.3, 1.1]}}}, "in_rev-vdW-DF2": {"apart": {"Si3H8*": "Si to 2 Ni; H to 1 Ni (×2)", "Cl*": "Cl to 2 Ni", "HCl*": "Cl to 1 Ni", "SiH3SiH2SiH2*": "Si to 1 Ni and 1 Si; Si to 2 Ni; H to 1 Ni"}, "along_the_path": {"before": {"eV_against_the_top_on_the_structures_mesh": -0.37, "parting_Si1–H3_Å": 1.66, "forming_H3–Cl12_Å": 2.34, "bonded": "Si to 1 Ni; H to 1 Ni; Si to 1 Ni and 1 Si; H to 2 Ni; Cl to 1 Ni and 1 Si"}, "top": {"eV_against_the_top_on_the_structures_mesh": 0.0, "parting_Si1–H3_Å": 2.2, "forming_H3–Cl12_Å": 1.48, "bonded": "Si to 1 Ni and 1 Si; Si to 1 Ni; H to 1 Ni; Cl to 1 Ni"}, "after": {"eV_against_the_top_on_the_structures_mesh": -0.43, "parting_Si1–H3_Å": 4.15, "forming_H3–Cl12_Å": 1.3, "bonded": "Si to 1 Ni and 1 Si (×2); H to 2 Ni"}}, "at_the_top": {"bonds_to_the_slab_Å": {"Si1–Ni(s)": [2.31], "Si1–Si(s)": [2.7], "Si5–Ni(s)": [2.38], "H7–Ni(s)": [1.57], "Cl12–Ni(s)": [2.46]}, "own_bonds_Å": {"Si1–H2": 1.49, "Si1–H4": 1.5, "Si1–Si5": 2.38, "Si5–H6": 1.5, "Si5–H7": 1.76, "Si5–Si8": 2.37, "Si8–H9": 1.49, "Si8–H10": 1.5, "Si8–H11": 1.49, "H3–Cl12": 1.48}, "bader_charge_e": 0.13, "bader_charges_e": {"Si1": 1.45, "Si5": 0.88, "Si8": 2.04, "Cl12": -0.35}, "work_function_eV": {"the_layer_alone": 5.86, "with_it": 5.42}, "wavenumbers_cm-1": "243i 61 78 91 109 136 148 158 183 192 243 365 376 409 424 458 488 512 588 623 655 681 723 788 841 884 908 916 934 1538 2102 2127 2141 2161 2190 2192", "to_the_nearest_spectators_Å": ["H2–Cl(l) 2.62", "Si1–Cl(l) 3.18", "Si8–Cl(l) 3.36"]}}, "notes": ["The clean face's top is no saddle."], "doubts": ["Some of these results are doubtful; see the notes after them."], "notes_on_the_results": {"doubts": ["In rev-vdW-DF2 2 of 6 starts of Si3H8* didn't stay as they were. The lowest of those became SiH3SiH2SiH2* + H*, 0.06 eV above the given state, which may be short-lived.", "On PET-MAD 9 of 56 starts of Si3H8* broke up, so it may split where it reaches the slab, as most of those starts put it in a ready hole in the layer. Its state is only the lowest that stayed whole.", "On PET-MAD 71 of 112 starts of Si3H8* on the clean face broke up, so it may split as it lands. Its state is only the lowest that stayed whole.", "In rev-vdW-DF2 2 of 5 starts of HCl* didn't stay as they were. The lowest of those bonded to a spectator, or changed or pushed off one, 0.16 eV above the given state."]}, "run_times": ["a search for a fragment's layers with the learned potential PET-MAD (86 atoms): 2,637 s on 16 vCPUs (AMD EPYC).", "anneals by molecular dynamics, and relaxations with a learned potential, and not DFT (78 atoms): 63 s on one shared H100.", "relaxations with a learned potential, and not DFT (78 atoms): 1 s on one shared H100.", "rev-vdW-DF2 relaxation of a slab in our DFT code, 5 runs (78 atoms): 54 to 76 s each on 16 vCPUs (AMD EPYC).", "rev-vdW-DF2 single point on a slab in our DFT code, with a search for lower electronic states, 4 runs (78 to 90 atoms): 24 to 285 s each on 16 vCPUs (AMD EPYC).", "a search for a fragment's poses with the learned potential PET-MAD (83 atoms): 1,081 s on 16 vCPUs (AMD EPYC).", "a search for a step's saddles with the learned potential PET-MAD, 2 runs (84 to 90 atoms): 1,623 to 3,656 s each on 16 vCPUs (AMD EPYC, Intel Xeon).", "a search for a fragment's poses among spectators with the learned potential PET-MAD (89 atoms): 686 s on 16 vCPUs (AMD EPYC).", "rev-vdW-DF2 search for a saddle and its ends in our DFT code, with the learned potential PET-MAD choosing the steps (90 atoms): 1,511 s on 16 vCPUs (Intel Xeon).", "r²SCAN+rVV10 single point on a slab in our DFT code, with a search for lower electronic states, 2 runs (78 to 90 atoms): 133 to 220 s each on 16 vCPUs (AMD EPYC, Intel Xeon).", "optB88-vdW single point on a slab in our DFT code, with a search for lower electronic states, 2 runs (78 to 90 atoms): 51 to 68 s each on 16 vCPUs (AMD EPYC).", "RPBE single point on a slab in our DFT code, with a search for lower electronic states, 2 runs (78 to 90 atoms): 35 to 69 s each on 16 vCPUs (AMD EPYC, Intel Xeon).", "rev-vdW-DF2 force constants of an adsorbate by finite differences in our DFT code, 2 runs (90 atoms): 1,205 to 1,244 s each on 16 vCPUs (Intel Xeon)."]}